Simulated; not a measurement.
{"formula": "CsGeCl3", "space_group": "R3m", "property": "refractive index and optical absorption", "method": {"name": "r²SCAN+rVV10 by independent particles, moved to HSE06's gap, without excitons, local fields, phonons or spin–orbit coupling", "program": "dft", "known_error": "In our tests on 54 crystals with direct gaps over 1.2 eV, it missed the refractive index measured below the gap by 3% on average, while Abbe numbers were about a quarter too high, and absorption near the edge was often only half the measured."}, "notes": ["The onsets share the error of HSE06's gap. In our tests on 31 oxides and halides of Zn, Cd, Ga, In, Ge, Sn or Sb, HSE06's gap was nearly always narrower than the measured one, by 0.55 eV on average.", "If this is a halide perovskite, its gap with the coupling is far too narrow: in our tests by 0.5 eV with germanium, and in static cubic cells by 1.1 to 2.1 with tin and 1.5 with lead.", "Coordinates of k are in the reciprocal axes of the conventional cell.", "The remaining notes are on the crystal's structure and ground state.", "The gap of a halide in r²SCAN+rVV10 is typically 25 to 35% too narrow, by our tests."], "caution": "Some of these results are doubtful; see the notes after them.", "structure": {"cell": {"a": 7.573, "c": 9.294}, "sites": [["Cs", "3a", 0, 0, 0], ["Ge", "3a", 0, 0, 0.4859], ["Cl", "9b", 0.1534, 0.8466, 0.3485]], "relaxed_in": "r²SCAN+rVV10", "starting_structure": "a calculated one from the Materials Project"}, "values": {"refractive_index_at_long_wavelengths": 2.01, "electronic_permittivity": 4.04, "refractive_index_at_589_nm": 2.16, "refractive_index_at_589_nm_by_polarisation": {"across c": 2.18, "along c": 2.13}, "birefringence_at_long_wavelengths": 0.04, "birefringence_at_589_nm": 0.057, "abbe_number": null, "onset_of_direct_absorption_at_1_per_μm_eV": 2.46, "onset_above_band_gap_eV": 0.02, "onset_of_direct_absorption_at_10_per_μm_eV": 3.15, "direct_absorption_at_589_nm_per_μm": 0, "efficiency_of_an_ideal_solar_cell_0.5_μm_thick_by_direct_absorption_percent": 13.1}, "ground_state": {"method": "r²SCAN+rVV10", "program": "dft", "energy_above_hull_meV_per_atom": 0, "magnetic_order": "none"}, "notes_on_the_results": {"notes": ["Every transition is moved up by 0.44 eV, which makes the least direct gap 2.43 eV, as in HSE06. That is also its band gap.", "The transition across r²SCAN+rVV10's least direct gap, at the zone-boundary point k = (0, 0, 1.5), is allowed: its Kane energy 2|p|²/m is 5.56 eV, as a mean over polarisations (8.3 across c and 0.00 along c). That is summed over the 2 transitions within about 0.03 eV of the lowest. Another strong transition lies only 0.12 eV higher, and isn't counted.", "Some polarisation reaches 1 per μm at 2.44 eV, and at 2.53 eV all of them do, a spread of 0.08 eV. By axis, it is first reached at 2.44 eV across c and 2.53 eV along c.", "Up to 9 eV, the mean ε₂, smoothed, has peaks of 3.6 at 3.9 eV and 2.7 at 7.0 eV.", "The mean index rises by 0.2242 from 656 to 486 nm, for an Abbe number of 5.2, which doesn't count, since the crystal absorbs at or near those wavelengths.", "Sunlight (AM1.5G) offers 7.1 mA/cm² above the band gap of 2.43 eV, of which a film 500 nm thick on a mirror, with no reflection at its front, absorbs 6.7. With only the radiative loss of a perfect absorber with that gap, a film's efficiency would be 13.1%.", "Spin–orbit coupling, which is left out, narrows the band gap by 0.09 eV, and may move the onsets by as much."]}, "run_times": {"this_property": ["HSE06 single point with band energies (5 atoms, 54 k-points, bands at 1 k-point): 11 s on 16 vCPUs (AMD EPYC).", "r²SCAN+rVV10 single point with independent-particle optics, 2 runs (5 atoms, 108 k-points): 13 s (1 k-point for the optics, 11 empty bands) and 1.8 min (28 empty bands) on 4 vCPUs (AMD EPYC).", "Together these used 11 vCPU-minutes."]}}